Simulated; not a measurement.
{"formula": "LiBa4Ta3O12", "space_group": "P6_3mc", "property": "relaxed structure and ground state", "method": {"name": "r²SCANh", "program": "dft", "in_general": "The crystal is relaxed with density functional theory in a plane-wave PAW code, using r²SCANh, a hybrid of r²SCAN with a tenth of exact exchange, with spin. DFT starts from a learned potential's guess (PET-MAD or PET-OMat) where that lies near the starting structure, and from the starting structure too where the guess goes far. A few collinear magnetic orders are tried wherever a moment survives, and the relaxation keeps the starting symmetry unless such an order lowers it. All this is at 0 K, for perfectly ordered crystals, without zero-point energy, spin–orbit coupling, a Hubbard U or long-range dispersion forces. Here r²SCAN relaxes each crystal first and searches its magnetic orders. r²SCANh then relaxes it again on a coarser k-mesh, and its energy is corrected to the usual mesh by the change that r²SCAN shows between the two. That leaves an error of about 2 meV per atom in an insulator, and up to 20 in a metal. Where both functionals give a crystal no moments and a gap of over 0.15 eV, and r²SCAN shows that the coarser mesh displaces its structure, that is corrected in the same way."}, "structure": {"cell": {"a": 5.787, "c": 19.107}, "sites": [["Li", "2a", 0, 0, 0.0241], ["Ba", "2a", 0, 0, 0.1862], ["Ba", "2b", "1/3", "2/3", 0.0443], ["Ba", "2b", "1/3", "2/3", 0.4418], ["Ba", "2b", "1/3", "2/3", 0.82], ["Ta", "2a", 0, 0, 0.3797], ["Ta", "2b", "1/3", "2/3", 0.25], ["Ta", "2b", "1/3", "2/3", 0.6234], ["O", "6c", 0.1693, 0.8307, 0.3104], ["O", "6c", 0.1737, 0.8263, 0.5715], ["O", "6c", 0.1589, 0.8411, 0.9315], ["O", "6c", 0.4987, 0.5013, 0.1927]], "relaxed_in": "r²SCANh", "starting_structure": "a measured one from the Crystallography Open Database", "before_relaxation": {"space_group": "P6_3mc", "cell": {"a": 5.802, "c": 19.085}, "sites": [["Li", "2a", 0, 0, 0], ["Ba", "2a", 0, 0, 0.1875], ["Ba", "2b", "1/3", "2/3", 0.0625], ["Ba", "2b", "1/3", "2/3", 0.4375], ["Ba", "2b", "1/3", "2/3", 0.8125], ["Ta", "2a", 0, 0, 0.375], ["Ta", "2b", "1/3", "2/3", 0.25], ["Ta", "2b", "1/3", "2/3", 0.625], ["O", "6c", 0.1667, 0.8333, 0.3125], ["O", "6c", 0.1667, 0.8333, 0.5625], ["O", "6c", 0.1667, 0.8333, 0.9375], ["O", "6c", 0.5, 0.5, 0.1875]]}}, "values": {"volume_Å3_per_atom": 13.85, "density_g_per_cm3": 7.74, "formation_energy_eV_per_atom": -3.264, "band_gap_eV": 4.55, "least_direct_gap_eV": 4.55, "magnetic_order": "none"}, "measured": ["The calculation began from the structure of COD 1528754 (Negas et al., Journal of Solid State Chemistry, 1973)."], "notes_on_the_results": {"notes": ["Relaxed LiBa₄Ta₃O₁₂: space group P6_3mc, 40 atoms in the primitive cell, 13.85 Å³ per atom, 7.74 g/cm³", "Neighbours: Li has 6 O (3 at 1.96 and 3 at 2.38 Å) [LiO₆ octahedron, uneven bonds, angles 71 to 100°]. Ba1 and Ba4 have 12 O at 2.76 to 2.96 Å [BaO₁₂ cuboctahedron]. Ba2 has 12 O (3 at 2.78, 6 at 2.94 and 3 at 3.28 Å) [BaO₁₂ cuboctahedron]. Ba3 has 12 O (6 at 2.90, 3 at 2.95 and 3 at 3.00 Å) [BaO₁₂ anticuboctahedron]. Ta1 and Ta3 have 6 O (3 at 1.88 and 3 at 2.14 to 2.15 Å) [TaO₆ octahedron, uneven bonds, angles 86 to 95°]. Ta2 has 6 O (3 at 1.99 and 3 at 2.01 Å) [TaO₆ octahedron]. O1 and O4 have 2 Ta at 1.99 to 2.15 Å (175 to 177° apart) and 4 Ba at 2.90 to 3.28 Å. O2 has 1 Ta at 1.88 Å, 1 Li at 1.96 Å and 4 Ba (1 at 2.80, 2 at 2.94 and 1 at 2.95 Å). O3 has 1 Ta at 1.88 Å, 1 Li at 2.38 Å and 4 Ba (1 at 2.76, 1 at 2.78 and 2 at 2.90 Å). The shortest Li–Ta distance is 2.76 Å, Li–Ba 3.10 Å, Ba–Ta 3.47 Å and Ba–Ba 3.87 Å.", "DFT ends in this structure both from the starting structure and from a learned potential's guess.", "Formation energy: −3.264 eV per atom, from bcc Li (space group Im-3m), bcc Ba (space group Im-3m), bcc Ta (space group Im-3m) and O₂ molecules.", "Magnetism: no moments.", "r²SCAN had relaxed the crystal to 13.93 Å³ per atom.", "Band gap (r²SCANh): 4.55 eV, direct, at Γ. On this structure r²SCAN's gap is 3.75 eV, and direct."]}, "run_times": {"this_calculation": ["The learned potential PET-MAD, first guess at the structure, which DFT may not use (40 atoms): 11 s on 4 vCPUs (Intel Xeon).", "r²SCAN single point, 4 runs (40 atoms): from 17 s (98 k-points) to 35 s (32 k-points, spin-polarised) on 16 vCPUs, summing to 1.8 min.", "r²SCAN single point (40 atoms, 9 k-points): 11 s on 4 vCPUs (AMD EPYC).", "r²SCAN relaxation, 2 runs (40 atoms): 11 s (16 k-points, 7 steps) and 37 s (32 k-points, 8 steps) on 16 vCPUs (AMD EPYC).", "r²SCANh relaxation (40 atoms, 9 k-points, 7 steps): 69 s on 16 vCPUs (AMD EPYC).", "r²SCAN single point with band energies (40 atoms, 32 k-points, bands at 40 k-points): 25 s on 16 vCPUs (AMD EPYC).", "r²SCAN single point with band energies (40 atoms, 32 k-points, bands at 4 k-points): 89 s on 4 vCPUs (AMD EPYC).", "r²SCANh single point (40 atoms, 16 k-points): 25 s on 16 vCPUs (AMD EPYC).", "Together these used 80 vCPU-minutes."]}}